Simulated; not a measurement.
{"property": "binding energies and charge levels of a defect pair", "host": "4H-SiC", "formula": "SiC", "space_group": "P6_3mc", "defect": "B on a site of Si next to an interstitial H", "symbol": "B_Si–H_i", "method": "The defects' values and the gaps are calculated by DFT, and not measured. The main ones are the hybrid HSE06's, with r²SCAN's beside them where those were obtained. The program is the DFT code, a plane-wave PAW code, at 420 eV, with one mean-value k-point in each supercell. In every functional the cell is held at r²SCAN's lattice, and the host's sites and the distances between them are r²SCAN's. At each charge r²SCAN relaxed many starts in the small cell (sites, bonds made or broken, spins and random moves), and the best of those in the main cell. HSE06 then relaxed the best few at the charges that might be stable, with further starts where a carrier might settle on one atom. In the main cell the lowest states' energies add r²SCAN's change from that k-point to a 2×2×2 mesh. Charged cells have Kumagai and Oba's correction (Phys. Rev. B 89, 195205), by our own code, with the static permittivity. Band edges are the perfect crystal's in the same functional, a hybrid's from a coarse mesh plus r²SCAN's change to a fine one, and they aren't shifted to the measured gap. As a check of the size, r²SCAN's lowest structures were relaxed again in the large cell. There is no spin–orbit coupling, dispersion term or vibrational energy. Each run's spin is collinear and fixed. Open shells with no net spin were tried only on dangling bonds in a covalent crystal, or where some moments had turned over by themselves. Holes on separate anions were mostly tried only with parallel spins, so their net spin is undecided.", "known_error": "Against 60 measured levels of pairs, most of them in Si and none a deep one in an oxide, this method's HSE06 missed by 0.09 eV on average and by at most 0.42, so close levels or spins may be in the wrong order, and 14 of the 60 came out metastable or at or beyond a band's edge. Against 18 measured binding energies HSE06 missed by 0.21 eV on average and by at most 0.74, nearly always binding too strongly. Other functionals' values weren't checked against measurements. Levels in wide-gap oxides and nitrides are probably less sure, since they move with the share of exact exchange. The large cell moved about 95% of r²SCAN's levels and bindings by 0.09 eV or less, though it tends to move a layered host's further. Searching 61 defects again, with three times the random moves, found a lower state in HSE06 for 5 of them, by 0.2 to 0.5 eV, and at 7 of 183 stable charges.", "definitions": "The two parts are nearest neighbours of their kinds of site, and an interstitial lies beside its partner or on an atom beside it. A binding energy is the separate parts' energy less the pair's, so it's positive where they attract. At a fixed charge the parts share it in the cheapest way that their counted states allow, which may leave a hole (h⁺) or an electron (e⁻) to the crystal. At a given Fermi level each has its own stable charge, and electrons come and go at that level. A neutral defect is the lowest of its neutral state and its charged ones with their carriers given to the crystal, at the band's edge or self-trapped. Each charge has the lowest sites, shape and spin that were found for it, so a level may join states on unlike sites. Levels are thermodynamic. Stable charges, structures and unlabelled values are HSE06's. A level at or just beyond an edge is of a localised state, and may lie inside the real gap, above all where HSE06's is too narrow. Another functional's values are for the same charges, from its own valence band, and may lie outside its own gap. They're left out where no such state was obtained in it, or its lowest isn't counted. A state isn't counted if a carrier has over 30% of its weight spread on the far half of the atoms, so shallow, hydrogen-like levels are missing, and such a donor or acceptor shows as charged across the gap. Nor is one in which the host breaks down at an extreme charge, by joining its anions with more holes than the parts bring or by further atoms leaving their sites, though most that have a milder charge's shape do count, as do most pairs with v_O at +2. Such states weren't searched in full. A state's energy is its cell's less the perfect cell's, with its electrons exchanged at the valence band's top and no reservoir for its atoms. Its nearest atoms are in Å from its middle. An atom's moment is the spin in its share of the cell, which can be a neighbour's dangling bond's. A small v is a vacancy.", "notes_with_values_in_HSE06_unless_they_name_another_method": [], "band_gap_eV": {"HSE06": 3.14, "r2SCAN": 2.6}, "binding_energies": {"at_fixed_charge": [{"reaction": "B_Si(-1) + H_i(+1) → B_Si–H_i(0)", "binding_eV": {"HSE06": 2.3, "r2SCAN": 2.33, "r2SCAN_in_the_large_cell": 2.33}}, {"reaction": "B_Si(-1) + H_i(0) → B_Si–H_i(-1)", "binding_eV": {"HSE06": 1.52, "r2SCAN": 1.56, "r2SCAN_in_the_large_cell": 1.58}}], "by_fermi_level_in_HSE06": [{"fermi_level": "the valence band's top", "reaction": "B_Si(0) + H_i(+1) + e⁻ → B_Si–H_i(0)", "binding_eV": {"HSE06": 2.01}}, {"fermi_level": "mid-gap", "reaction": "B_Si(-1) + H_i(+1) → B_Si–H_i(0)", "binding_eV": {"HSE06": 2.3}}, {"fermi_level": "the conduction band's bottom", "reaction": "B_Si(-1) + H_i(-1) → B_Si–H_i(-1) + e⁻", "binding_eV": {"HSE06": -0.42}}], "between_neutral_defects_in_HSE06": {"binding_eV": {"HSE06": 4.34}, "with_their_carriers_in_the_crystal": []}}, "stable_charges_in_HSE06": [0, -1], "charge_transition_levels": [{"transition": "(0/-1)", "above_valence_band_eV": {"HSE06": 3.12, "r2SCAN": 2.65, "r2SCAN_in_the_large_cell": 2.63}, "below_conduction_band_in_HSE06_eV": 0.02}], "levels_at_or_just_beyond_an_edge_in_HSE06": [{"transition": "(-1/-2)", "above_valence_band_eV": {"HSE06": 3.19, "r2SCAN": 2.81, "r2SCAN_in_the_large_cell": 2.82}, "below_conduction_band_in_HSE06_eV": -0.05}], "parts_alone": {"B_Si": {"stable_charges_in_HSE06": [0, -1], "charge_transition_levels": [{"transition": "(0/-1)", "above_valence_band_eV": {"HSE06": 0.29}, "below_conduction_band_in_HSE06_eV": 2.85}], "levels_at_or_just_beyond_an_edge_in_HSE06": [{"transition": "(+1/0)", "above_valence_band_eV": {"HSE06": -0.08}, "below_conduction_band_in_HSE06_eV": 3.22}]}, "H_i": {"stable_charges_in_HSE06": [1, -1], "charge_transition_levels": [{"transition": "(+1/-1)", "above_valence_band_eV": {"HSE06": 1.77, "r2SCAN": 1.34, "r2SCAN_in_the_large_cell": 1.34}, "below_conduction_band_in_HSE06_eV": 1.37}], "levels_of_metastable_charges_between": [{"transition": "(+1/0)", "above_valence_band_eV": {"HSE06": 2.34, "r2SCAN": 1.88, "r2SCAN_in_the_large_cell": 1.88}, "below_conduction_band_in_HSE06_eV": 0.8}, {"transition": "(0/-1)", "above_valence_band_eV": {"HSE06": 1.2, "r2SCAN": 0.81, "r2SCAN_in_the_large_cell": 0.8}, "below_conduction_band_in_HSE06_eV": 1.94}]}}, "states": [{"method": "HSE06, with r²SCAN's change to the finer mesh in its energy", "charge": 0, "stable_for_fermi_levels_eV": [0.0, 3.12], "net_spin_μB": 0, "structure": "One H lies between the sites, with 1 C at 1.08 Å. One B lies 0.52 Å from a 4-fold site of Si, with 1 H at 1.58 Å and 3 C at 1.64 to 1.65 Å. Those two atoms are 1.58 Å apart.", "energy_eV": {"HSE06": 466.084}, "of_which_Kumagai_Oba_correction_eV": 0, "nearest_atoms": ["H 0.00 0.00 0.79", "B 0.00 0.00 -0.79", "C 0.00 0.00 1.87", "C 1.42 0.81 -0.92", "C -1.42 0.82 -0.92", "C 0.00 -1.64 -0.92", "Si 1.56 0.90 2.32", "Si -1.56 0.90 2.31", "Si 0.00 -1.81 2.31"], "next_state_found": {"method": "HSE06, with r²SCAN's change to the finer mesh in its energy", "higher_by_eV": {"HSE06": 0.07}, "net_spin_μB": 0, "structure": "One B lies 0.52 Å from a 4-fold site of Si, with 1 H at 1.58 Å and 3 C at 1.64 to 1.65 Å. One H lies between the sites, with 1 C at 1.08 Å. Those two atoms are 1.58 Å apart."}}, {"method": "HSE06, with r²SCAN's change to the finer mesh in its energy", "charge": -1, "stable_for_fermi_levels_eV": [3.12, 3.14], "net_spin_μB": 1, "structure": "One H lies between the sites, with 1 C at 1.09 Å. One B lies 0.67 Å from a 4-fold site of Si, with 3 C at 1.67 Å and 1 H at 1.71 Å. Those two atoms are 1.71 Å apart. Its largest moments, in μB, are 0.34 on B.", "energy_eV": {"HSE06": 469.2}, "of_which_Kumagai_Oba_correction_eV": 0.213, "nearest_atoms": ["H 0.00 0.00 0.86", "B 0.00 0.00 -0.86", "C 0.00 0.00 1.94", "C 1.44 0.83 -0.84", "C -1.44 0.83 -0.84", "C 0.00 -1.67 -0.84", "Si 1.55 0.90 2.39", "Si -1.55 0.89 2.39", "Si 0.00 -1.79 2.39", "Si 1.50 0.87 -2.71", "Si 0.00 -1.74 -2.71", "Si -1.51 0.87 -2.71"], "next_state_found": {"method": "HSE06, with r²SCAN's change to the finer mesh in its energy", "higher_by_eV": {"HSE06": 0.07}, "net_spin_μB": 1, "structure": "One B lies 0.67 Å from a 4-fold site of Si, with 3 C at 1.66 to 1.67 Å and 1 H at 1.70 Å. One H lies between the sites, with 1 C at 1.09 Å. Those two atoms are 1.70 Å apart. Its largest moments, in μB, are 0.34 on B."}}, {"method": "HSE06, with r²SCAN's change to the finer mesh in its energy", "charge": -2, "stable_for_fermi_levels_eV": null, "net_spin_μB": 0, "structure": "One B lies on a 4-fold site of Si, with 4 C at 1.76 to 1.77 Å. One H lies between the sites, with 3 Si at 1.74 to 1.77 Å. Those two atoms are 2.62 Å apart.", "energy_eV": {"HSE06": 472.388}, "of_which_Kumagai_Oba_correction_eV": 0.759}], "search": {"charges_tried": [-4, -3, -2, -1, 0, 1, 2], "r2SCAN_relaxations_in_the_small_cell": 402, "r2SCAN_relaxations_in_the_main_cell": 27, "HSE06_relaxations": 15}, "host_crystal": {"lattice": "relaxed in r²SCAN", "primitive_cell_Å": ["3.0775 0.0000 0.0000", "-1.5388 2.6652 0.0000", "0.0000 0.0000 10.0765"], "atoms_Å": ["Si 0.0000 0.0000 10.0762", "Si 0.0000 0.0000 5.0380", "Si 0.0000 1.7768 2.5194", "Si 1.5388 0.8884 7.5577", "C 0.0000 0.0000 1.8885", "C 0.0000 0.0000 6.9268", "C 0.0000 1.7768 4.4143", "C 1.5388 0.8884 9.4526"], "static_permittivity_in_r2SCAN_xx_yy_zz": [9.7, 9.7, 10.4], "supercells": {"small": {"atoms": 96, "nearest_image_Å": 10.7}, "main": {"atoms": 160, "nearest_image_Å": 12.3, "matrix": [[0, 4, 0], [2, -1, -1], [-5, -2, 0]], "k_point": [0.188, 0.145, 0.25]}, "large": {"atoms": 320, "nearest_image_Å": 15.9}}}, "run_times": ["search of many r²SCAN relaxations, four at a time, in the small cell, 11 runs (96 to 97 atoms): 531 to 1,013 s each on 16 vCPUs (AMD EPYC).", "r²SCAN relaxation, in the main cell, 28 runs: 23 to 77 s each on 8 vCPUs (AMD EPYC).", "HSE06 band edges, in the primitive cell (8 atoms): 8 s on 32 vCPUs (AMD EPYC).", "r²SCAN band edges, in the primitive cell, 2 runs (8 atoms): 6 to 10 s each on 32 vCPUs (AMD EPYC).", "HSE06 relaxation, in the main cell, 16 runs: 5 to 9 s each on one H100.", "r²SCAN single point, in the main cell on 2×2×2 k-points, 18 runs: 22 to 84 s each on 16 vCPUs (AMD EPYC).", "r²SCAN single point, in the main cell, 8 runs: 17 to 47 s each on 8 vCPUs (AMD EPYC).", "r²SCAN relaxation, in the large cell: 31 s on 32 vCPUs (AMD EPYC).", "r²SCAN relaxation, in the large cell, 3 runs: 4 to 6 s each on one H100."]}